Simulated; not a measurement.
{"material": "amorphous SiO₂/largely crystalline HfO₂ with an oxide layer of 50% Rb and 50% Tb", "family": "dipole layers between amorphous silica and largely crystalline hafnia", "design": {"dopant": "Rb", "codopant": "Tb", "share": 50}, "added_cations_1e14_per_cm2": {"Rb": 3.63, "Tb": 3.63}, "method": "Learned potentials made this structure. NEP89 quenched the two films, and PET-MAD relaxed them, and then, with every mass set to 25 u, melted the middle of the stack at 5000 K, held it at 3200 K for 4.5 ps, cooled it to 1400 K in 9 ps and then to 100 K, and relaxed it. r²SCAN in our DFT code at 500 eV (PAW, Γ point, dipole correction) then relaxed it for up to 12 steps, towards 0.12 eV/Å. Atoms tagged 0 stayed where the potentials put them, and those tagged 2 moved as one body. The undoped stacks' and crystalline oxides' values were calculated beforehand in our DFT code, with the same PAW files. A threshold shift is the vacuum step of a blank, which is the same stack with a layer of HfO₂, less this stack's. The learned potential is poor for open 4f shells, so it melted Y in place of Tb, and only the DFT relaxation tells the two apart. There Tb is trivalent, with its 4f electrons held in the core, so their levels are left out of the gap.", "check_against_measurements": "This method missed its check: for six elements, differences between mean shifts were 0.32 V off, where 0.25 was allowed and predicting no change gives 0.44. That supports a large change's direction, and not its size. The other quantities are unchecked. No measured shift was compared for Rb. No measured shift was compared for Tb.", "limits": "There is no silicon channel, gate metal or fixed charge, and the layer was put at the interface by hand. The potentials have no explicit long-range electrostatics. PET-MAD's energies favour large dipoles more than r²SCAN's do, so it probably exaggerates differences between layers. The slab's free faces can set its gap. The melt's height is fixed by an assumed volume for each oxide, which the added thickness mostly repeats.", "note": "This is one small glass. Its step scatters from glass to glass by 0.6 to 1.2 V, depending on the layer, so only the mean of many is a prediction. A state's shares are as our DFT code divides it among the atoms, and another division would give other shares.", "caution": "Some of these results are doubtful; see the notes after them.", "zero_of_the_shifts": "The blank only adds HfO₂ to HfO₂, which should shift nothing, yet its vacuum step lies 0.26 ± 0.05 V from that of the stack with no layer, for an unknown cause. So the zero of these shifts is unsure by about that much, and those from the blank were mostly more negative than the measured ones.", "threshold_shift_of_all_cells_V": {"mean": -1.155, "standard_error": 0.095, "cells": 125, "mean_from_the_stack_with_no_layer": -0.887}, "r2SCAN": {"vacuum_step_hafnia_less_silica_eV": 0.182, "slab_gap_eV": 2.825, "highest_filled_state_shares": {"O": 0.95, "Si": 0.02, "Hf": 0.01, "Tb": 0.01, "Rb": 0.01}, "lowest_empty_state_shares": {"O": 0.52, "Si": 0.48, "Hf": 0.0, "Tb": 0.0, "Rb": 0.01}, "threshold_shift_V": -1.643, "largest_force_left_eV_per_angstrom": 0.108, "dopants": {"Rb": {"effective_coordination_number": 5.22, "oxygen_bond_angstrom": 2.941, "share_of_its_oxygens_on_Si": 0.8, "share_of_its_oxygens_on_Hf": 0.3}, "Tb": {"effective_coordination_number": 4.96, "oxygen_bond_angstrom": 2.226, "share_of_its_oxygens_on_Si": 0.47, "share_of_its_oxygens_on_Hf": 0.58}}, "Si_O_Si_bridges": 40, "oxygens_on_one_Si": 15, "O_O_bonds": 0}, "structure_from_the_learned_potentials": {"cell_angstrom": [10.5, 10.5, 29.0], "elements": "O Si O O O O O O O O O O O Si Si Si O O Si Si O O O O Si Si O Si Si O Si O Si O O O O Si O Si Si O O O Si O O O O O Si O O O O O O O Si O Si O Si O O Si Si Si Si O O O Hf O O Hf Hf O O O O O O O O O O O O Hf O O O Hf O Hf O O O O O O Hf O Hf O O Hf Hf Hf O O Hf O O O Hf Hf O O O O Hf O Hf Hf O Hf O Hf O Hf O O Hf Hf O O O Hf O O O Hf Tb Rb O Tb O O Tb O O Rb O Rb O O Rb Tb", "tags": "0110011100010000110011011111000110010011100000101001011000011110001100111112112222211121222111121121222111221121222211221121212211222112221112121111111111111111", "positions_angstrom": [[9.02, 7.674, 5.939], [5.059, 5.874, 11.72], [5.174, 7.293, 12.526], [6.569, 7.898, 8.549], [5.704, 0.952, 7.59], [5.753, 9.348, 13.879], [10.385, 7.469, 16.474], [2.656, 1.622, 9.653], [7.184, 9.766, 6.001], [5.627, 4.313, 5.373], [6.888, 3.154, 7.257], [1.054, 4.697, 11.692], [9.786, 10.264, 5.898], [10.114, 6.482, 6.277], [3.222, 9.884, 6.219], [6.782, 3.162, 5.629], [8.941, 5.529, 12.129], [6.016, 6.928, 15.096], [4.653, 4.762, 6.638], [9.652, 3.538, 5.913], [5.513, 6.13, 10.164], [0.628, 7.39, 10.402], [3.261, 10.345, 7.771], [5.272, 2.525, 9.656], [9.498, 6.13, 16.212], [1.66, 7.932, 9.388], [2.007, 9.439, 9.636], [8.939, 6.773, 13.188], [9.175, 4.836, 8.535], [6.327, 1.685, 5.139], [5.993, 0.391, 6.066], [8.656, 7.958, 10.341], [2.14, 1.304, 16.413], [0.166, 2.249, 5.772], [3.303, 5.57, 6.214], [9.459, 3.064, 12.273], [5.41, 5.811, 7.604], [2.508, 6.942, 6.631], [4.39, 0.775, 11.452], [3.957, 2.047, 10.63], [7.724, 8.831, 9.296], [2.224, 7.022, 8.223], [3.272, 8.268, 6.138], [9.987, 6.098, 7.869], [8.67, 9.215, 6.429], [1.891, 0.118, 5.598], [10.122, 7.771, 12.699], [4.352, 3.371, 7.475], [10.281, 9.957, 11.206], [10.084, 5.055, 5.466], [0.534, 0.724, 6.301], [9.762, 4.312, 9.921], [1.067, 7.062, 5.919], [3.291, 3.18, 11.55], [7.631, 7.703, 13.125], [8.748, 9.251, 8.051], [8.274, 3.358, 5.057], [9.363, 3.619, 7.496], [5.638, 2.512, 8.063], [3.425, 5.698, 11.754], [9.986, 8.433, 11.191], [2.29, 0.18, 15.346], [9.99, 4.372, 11.558], [4.597, 10.316, 5.499], [0.81, 0.624, 7.93], [6.348, 6.304, 8.804], [2.545, 4.429, 12.319], [6.119, 7.804, 13.762], [2.168, 0.381, 8.82], [7.698, 5.417, 8.799], [7.123, 10.066, 10.072], [2.403, 4.316, 13.899], [0.401, 7.756, 18.391], [8.995, 8.76, 18.391], [7.236, 8.89, 20.287], [2.002, 0.8, 23.51], [2.066, 10.243, 19.778], [10.499, 6.216, 19.727], [3.75, 7.199, 23.942], [3.75, 10.006, 23.882], [7.249, 10.008, 23.89], [7.252, 1.949, 23.94], [3.751, 4.756, 23.888], [3.765, 0.954, 20.033], [7.177, 3.62, 20.305], [3.746, 6.107, 19.948], [8.991, 4.803, 21.934], [1.983, 8.939, 18.222], [9.0, 7.524, 22.126], [9.0, 0.802, 23.512], [5.499, 10.051, 21.929], [5.538, 1.222, 18.228], [1.895, 6.322, 18.154], [5.48, 10.245, 19.787], [0.297, 8.951, 20.254], [2.001, 6.051, 23.514], [5.576, 3.762, 18.205], [9.053, 6.078, 14.62], [8.99, 10.052, 21.928], [8.858, 1.151, 18.178], [7.249, 4.759, 23.896], [5.5, 4.803, 21.933], [5.502, 0.801, 23.514], [3.898, 5.592, 16.362], [5.488, 5.054, 19.816], [3.772, 8.923, 20.223], [3.751, 1.947, 23.94], [0.252, 3.387, 22.414], [0.067, 2.443, 18.387], [1.938, 5.068, 19.76], [1.998, 4.798, 21.932], [10.434, 4.859, 16.458], [3.753, 8.637, 22.411], [2.002, 2.272, 22.123], [5.501, 7.524, 22.129], [1.998, 10.047, 21.927], [5.847, 5.359, 16.322], [8.977, 4.94, 19.886], [0.249, 10.006, 23.88], [0.252, 7.199, 23.94], [3.322, 2.492, 16.444], [8.878, 3.631, 18.368], [0.252, 8.636, 22.41], [0.707, 2.133, 16.446], [7.251, 3.392, 22.417], [9.035, 10.265, 19.776], [7.252, 7.2, 23.943], [3.752, 3.388, 22.414], [0.207, 3.677, 20.257], [7.226, 2.318, 18.704], [0.253, 1.948, 23.939], [9.0, 6.053, 23.517], [5.503, 2.274, 22.128], [7.367, 6.186, 19.97], [7.243, 7.69, 18.58], [5.502, 6.052, 23.518], [9.001, 2.276, 22.126], [0.25, 4.757, 23.885], [7.25, 0.899, 20.117], [3.829, 2.405, 18.566], [3.825, 3.64, 20.234], [2.001, 7.521, 22.125], [1.967, 3.609, 18.383], [7.25, 8.641, 22.414], [7.451, 3.606, 13.346], [5.387, 1.1, 15.319], [6.646, 3.868, 15.361], [2.074, 4.428, 16.075], [7.101, 1.575, 13.026], [2.287, 0.975, 18.054], [3.762, 7.517, 18.28], [5.668, 8.94, 18.222], [0.302, 0.948, 19.773], [2.621, 8.311, 14.068], [5.684, 6.365, 18.178], [9.15, 1.478, 9.868], [8.115, 6.27, 17.139], [5.921, 4.713, 12.358], [10.287, 0.796, 13.775], [6.249, 10.48, 12.052]]}, "structure_after_r2SCAN": {"cell_angstrom": [10.5, 10.5, 29.0], "elements": "O Si O O O O O O O O O O O Si Si Si O O Si Si O O O O Si Si O Si Si O Si O Si O O O O Si O Si Si O O O Si O O O O O Si O O O O O O O Si O Si O Si O O Si Si Si Si O O O Hf O O Hf Hf O O O O O O O O O O O O Hf O O O Hf O Hf O O O O O O Hf O Hf O O Hf Hf Hf O O Hf O O O Hf Hf O O O O Hf O Hf Hf O Hf O Hf O Hf O O Hf Hf O O O Hf O O O Hf Tb Rb O Tb O O Tb O O Rb O Rb O O Rb Tb", "tags": "0110011100010000110011011111000110010011100000101001011000011110001100111112112222211121222111121121222111221121222211221121212211222112221112121111111111111111", "positions_angstrom": [[9.02, 7.674, 5.939], [5.081, 5.845, 11.711], [5.186, 7.221, 12.587], [6.569, 7.898, 8.549], [5.704, 0.952, 7.59], [5.891, 9.231, 13.941], [10.642, 7.288, 16.314], [2.664, 1.647, 9.611], [7.184, 9.766, 6.001], [5.627, 4.313, 5.373], [6.888, 3.154, 7.257], [1.118, 4.648, 11.644], [9.786, 10.264, 5.898], [10.114, 6.482, 6.277], [3.222, 9.884, 6.219], [6.782, 3.162, 5.629], [9.017, 5.488, 12.033], [6.235, 6.765, 15.077], [4.653, 4.762, 6.638], [9.652, 3.538, 5.913], [5.539, 6.158, 10.173], [0.638, 7.376, 10.373], [3.261, 10.345, 7.771], [5.288, 2.514, 9.654], [9.722, 5.963, 16.086], [1.7, 7.932, 9.404], [2.042, 9.438, 9.64], [9.014, 6.695, 13.124], [9.175, 4.836, 8.535], [6.327, 1.685, 5.139], [5.993, 0.391, 6.066], [8.667, 7.93, 10.321], [2.417, 1.153, 16.286], [0.166, 2.249, 5.772], [3.303, 5.57, 6.214], [9.532, 3.006, 12.205], [5.41, 5.811, 7.604], [2.508, 6.942, 6.631], [4.359, 0.681, 11.364], [3.971, 2.006, 10.605], [7.736, 8.809, 9.289], [2.224, 7.022, 8.223], [3.272, 8.268, 6.138], [9.987, 6.098, 7.869], [8.67, 9.215, 6.429], [1.891, 0.118, 5.598], [10.161, 7.749, 12.663], [4.352, 3.371, 7.475], [10.306, 9.929, 11.142], [10.084, 5.055, 5.466], [0.534, 0.724, 6.301], [9.806, 4.274, 9.881], [1.067, 7.062, 5.919], [3.342, 3.131, 11.55], [7.678, 7.571, 13.033], [8.748, 9.251, 8.051], [8.274, 3.358, 5.057], [9.363, 3.619, 7.496], [5.638, 2.512, 8.063], [3.452, 5.672, 11.674], [10.001, 8.408, 11.162], [2.536, 0.044, 15.196], [10.06, 4.322, 11.507], [4.597, 10.316, 5.499], [0.81, 0.624, 7.93], [6.348, 6.304, 8.804], [2.606, 4.402, 12.273], [6.22, 7.687, 13.778], [2.168, 0.381, 8.82], [7.698, 5.417, 8.799], [7.121, 10.038, 10.056], [2.509, 4.319, 13.85], [0.654, 7.565, 18.248], [9.266, 8.579, 18.248], [7.509, 8.722, 20.146], [2.274, 0.622, 23.368], [2.342, 10.044, 19.631], [10.767, 6.034, 19.596], [4.023, 7.02, 23.8], [4.023, 9.827, 23.74], [7.522, 9.829, 23.748], [7.525, 1.771, 23.798], [4.024, 4.578, 23.746], [4.022, 0.777, 19.909], [7.444, 3.451, 20.165], [3.989, 5.924, 19.788], [9.264, 4.625, 21.792], [2.228, 8.742, 18.064], [9.272, 7.346, 21.984], [9.273, 0.624, 23.37], [5.772, 9.873, 21.787], [5.808, 1.056, 18.126], [2.124, 6.1, 17.972], [5.744, 10.067, 19.652], [0.569, 8.762, 20.103], [2.274, 5.872, 23.372], [5.846, 3.608, 18.056], [9.185, 5.965, 14.525], [9.263, 9.873, 21.786], [9.126, 0.963, 18.046], [7.522, 4.58, 23.754], [5.773, 4.624, 21.791], [5.775, 0.623, 23.372], [4.151, 5.467, 16.294], [5.752, 4.883, 19.698], [4.044, 8.741, 20.064], [4.023, 1.768, 23.798], [0.524, 3.209, 22.272], [0.323, 2.257, 18.273], [2.187, 4.892, 19.634], [2.271, 4.62, 21.79], [10.631, 4.676, 16.291], [4.026, 8.458, 22.269], [2.274, 2.094, 21.981], [5.774, 7.345, 21.987], [2.271, 9.869, 21.785], [6.081, 5.157, 16.278], [9.232, 4.771, 19.754], [0.521, 9.828, 23.738], [0.524, 7.02, 23.798], [3.594, 2.34, 16.323], [9.142, 3.451, 18.237], [0.524, 8.457, 22.268], [0.99, 1.989, 16.337], [7.524, 3.214, 22.275], [9.309, 10.079, 19.639], [7.525, 7.022, 23.801], [4.024, 3.209, 22.272], [0.464, 3.494, 20.115], [7.504, 2.138, 18.589], [0.525, 1.769, 23.797], [9.272, 5.874, 23.375], [5.776, 2.096, 21.986], [7.643, 6.02, 19.854], [7.511, 7.528, 18.457], [5.775, 5.873, 23.376], [9.274, 2.097, 21.984], [0.522, 4.578, 23.743], [7.532, 0.723, 19.99], [4.095, 2.224, 18.45], [4.115, 3.462, 20.099], [2.274, 7.343, 21.983], [2.232, 3.413, 18.288], [7.523, 8.463, 22.272], [7.502, 3.513, 13.227], [5.727, 0.954, 15.343], [6.868, 3.673, 15.284], [2.294, 4.295, 16.048], [7.099, 1.495, 12.843], [2.59, 0.775, 17.906], [4.022, 7.324, 18.104], [5.948, 8.777, 18.08], [0.585, 0.757, 19.624], [2.563, 8.015, 14.212], [5.96, 6.197, 18.085], [9.075, 1.454, 9.897], [8.379, 6.094, 17.052], [5.924, 4.654, 12.312], [10.664, 0.845, 13.658], [6.194, 10.338, 12.032]]}, "notes_on_the_results": {"known_limit": "Where our DFT code holds a lanthanide's 4f shell in the core, it uses pslibrary's PAW files with an added f projector. That projector was set by agreement with VASP, so a repeat in VASP isn't wholly independent. "}, "run_times": ["melt and quench of 2 cells with the learned potential PET-MAD, 64 runs (160 atoms): 2,003 to 4,885 s each on 4 vCPUs (AMD EPYC, Intel Xeon).", "r²SCAN relaxation in our DFT code, 125 runs (160 atoms): 117 to 984 s each on 16 vCPUs (AMD EPYC, Intel Xeon).", "HSE06 single point in our DFT code, 4 runs (160 atoms): 508 to 634 s each on 16 vCPUs (AMD EPYC)."]}